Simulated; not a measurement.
{"formula": "SrFe2O4", "space_group": "P2_1/m", "property": "magnetic ordering temperature, exchange couplings and magnons", "method": {"name": "r²SCAN linear response, with a classical Monte Carlo", "program": "The DFT code and UppASD 6.0.2"}, "notes": ["These values belong to the calculated collinear order, which may well not be the real one, and another order would have others.", "The spins are turned slightly, with all the electrons free to relax, and the energy is mapped on E = −Σ J e·e over pairs of unit vectors, so a positive J favours parallel spins.", "The response leaves out the U with which the crystal was relaxed.", "The model leaves out anisotropy, which can hold a collinear order against a small gain.", "The Curie–Weiss temperature is much rougher than an ordering temperature, and can have the wrong sign where couplings compete.", "A coupling's neighbours are the number of such pairs that an atom of its first site has, on average.", "With the same couplings, quantum spins S would have mean-field and Curie–Weiss temperatures (S + 1)/S times as large as these classical ones.", "An element's sites are numbered as they come in the structure.", "The remaining notes are on the crystal's structure and ground state.", "In our tests on oxides, the gap in r²SCAN with a U missed measured ones by 0.5 eV on average, and was about as often too wide as too narrow.", "r²SCAN+U can choose the wrong magnetic order, or give one to a crystal that really has none."], "caution": "Some of these results are doubtful; see the notes after them.", "values": {"neel_temperature_K": null, "mean_field_temperature_K": null, "curie_weiss_temperature_K": -444, "model_keeps_the_order": false, "magnon_bandwidth_meV": null, "mean_spins_with_what_they_induce_μB": {"Fe1": 4.86, "Fe2": 4.85}, "chief_couplings": [{"pair": "Fe1–Fe2", "distance_Å": 2.91, "neighbours": 1, "spins": "parallel", "J_meV": 0.7}, {"pair": "Fe1–Fe2", "distance_Å": 3.01, "neighbours": 1, "spins": "parallel", "J_meV": -0.7}, {"pair": "Fe1–Fe2", "distance_Å": 3.07, "neighbours": 1, "spins": "opposed", "J_meV": -4.1}, {"pair": "Fe1–Fe2", "distance_Å": 3.07, "neighbours": 1, "spins": "parallel", "J_meV": -1.8}, {"pair": "Fe2–Fe2", "distance_Å": 3.0, "neighbours": 1, "spins": "opposed", "J_meV": -2.0}, {"pair": "Fe2–Fe2", "distance_Å": 3.0, "neighbours": 1, "spins": "parallel", "J_meV": -0.5}, {"pair": "Fe2–Fe2", "distance_Å": 4.01, "neighbours": 2, "spins": "opposed", "J_meV": -49.2}, {"pair": "Fe1–Fe1", "distance_Å": 3.16, "neighbours": 1, "spins": "opposed", "J_meV": -4.7}, {"pair": "Fe1–Fe1", "distance_Å": 3.16, "neighbours": 1, "spins": "parallel", "J_meV": -3.0}, {"pair": "Fe1–Fe1", "distance_Å": 4.01, "neighbours": 2, "spins": "opposed", "J_meV": -48.0}, {"pair": "Fe1–Fe1", "distance_Å": 5.91, "neighbours": 2, "spins": "parallel", "J_meV": -1.7}, {"pair": "Fe1–Fe1", "distance_Å": 6.49, "neighbours": 1, "spins": "opposed", "J_meV": -0.6}, {"pair": "Fe1–Fe1", "distance_Å": 6.49, "neighbours": 1, "spins": "parallel", "J_meV": -0.3}, {"pair": "Fe1–Fe1", "distance_Å": 6.49, "neighbours": 2, "spins": "half opposed", "J_meV": 0.0}]}, "structure": {"cell": {"a": 5.912, "b": 4.011, "c": 7.548, "beta": 101.4}, "sites": [["Sr", "2e", 0.2292, 0.25, 0.4235], ["Fe", "2e", 0.3448, 0.25, 0.8668], ["Fe", "2e", 0.8429, 0.25, 0.8906], ["O", "2e", 0.0403, 0.25, 0.6948], ["O", "2e", 0.1454, 0.25, 0.0741], ["O", "2e", 0.5568, 0.25, 0.6919], ["O", "2e", 0.6402, 0.25, 0.0734]], "relaxed_in": "r²SCAN+U (U = 2.5 eV on Fe)", "starting_structure": "a calculated one from the Open Quantum Materials Database"}, "ground_state": {"method": "r²SCAN+U", "program": "dft", "energy_above_hull_meV_per_atom": 20, "magnetic_order": "antiferromagnetic"}, "notes_on_the_results": {"notes": ["In this calculation it is an insulator. The moments on O1 (0.29 μB), O2 (0.20 μB), O3 (0.31 μB) and O4 (0.23 μB) count as induced, and not as spins. Induced moments are by Hirshfeld's partitioning.", "All of one atom's couplings add up to: Fe1 +97.6, Fe2 +105 meV. In such a sum each counts as positive where it favours this order. The model fades them out between 7 and 14 Å, and each sum is of the faded ones, though the chief couplings are given whole. Pairs that the crystal's symmetry relates have different couplings in this order, which no Heisenberg model on a rigid lattice would give. One cause may be that the order strains the cell, so that the pairs' lengths differ from those listed by up to 0.02 Å. The couplings are therefore averaged, and then add up to: Fe1 +93.2, Fe2 +101 meV. In the model, parallel spins lie 106 meV per spin above this order, with the structure held.", "Cooled in UppASD, the model ends in a spiral or canted state, 2.7 meV per spin below this order. That gain is 5.2% of the cooled state's energy. In that state the Fe1–Fe2 pairs at 3.07 Å that are opposed in this order have a mean cosine of +0.66, and the Fe1–Fe2 pairs at 3.07 Å that are parallel in this order have a mean cosine of −0.66. That is for the averaged couplings. With those that were calculated, a small turn lowers this order's energy.", "In a classical Monte Carlo (UppASD) the cooled state orders at 88 K, against 400 K in mean field. Since that state isn't the collinear order that was calculated, neither of its temperatures is given as a value. Couplings from small turns may not hold so far from the calculated order, so they suggest only that turning some spins would lower it. In one direction its order has next to no stiffness, since its layers or chains are hardly coupled or since couplings cancel, and a lone layer or chain of such spins never quite orders. So the Monte Carlo's figure is only an estimate: the temperature at which the order spreads across the finite sample that was simulated, or across one of its layers. Whether and where the real crystal orders would depend on its anisotropy and on quantum fluctuations, which are left out.", "The response is on a k-mesh of 60 points, with a smearing of 0.05 eV.", "For Cr, Mn, Fe and Ni, r²SCAN's couplings are usually too strong (judging by Alaei et al., arXiv:2504.15764). Classical spins order too low, which partly hides that in the temperature.", "The remaining notes are on the crystal's structure and ground state.", "Another structure of this formula, a measured one (COD 1526519) in space group P2_1/c, lies 18 meV per atom below the crystal."]}, "run_times": {"this_property": ["r²SCAN single point (28 atoms, 48 k-points, spin-polarised, light settings): 10 s on 16 vCPUs (AMD EPYC).", "r²SCAN single point with exchange couplings (28 atoms, 60 k-points, spin-polarised): 13 min on 16 vCPUs (Intel Xeon).", "UppASD, classical Heisenberg Monte Carlo temperature scan with the model's ground state (8 spins and 996 couplings per cell, supercells of some thousands of spins): 21 min on 2 vCPUs (AMD EPYC).", "Together these used 4.2 vCPU-hours."]}}